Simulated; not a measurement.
{"formula": "Cs2Sr(CO3)2", "space_group": "R-3m", "property": "relaxed structure and formation energy", "method": {"name": "r²SCAN", "program": "dft", "known_error": "On oxides and halides in our tests, it missed measured formation enthalpies by 0.07 eV per atom and volumes by 1% on average. Its competing phases and elements may have used any of our builds. Put on one zero, their energies agreed within 0.13 meV per atom in nine of ten, but about one magnetic run in fifty ended in another state."}, "notes": ["A learned potential took the relaxation's first steps, and DFT finished it. No distortion of lower symmetry was looked for, except any that an order of spins or orbitals brings, so the crystal may be unstable against one.", "The hull is built from a list of measured and predicted phases of these elements, in the same method. Most of those were relaxed by a learned potential and then loosely by DFT, which in a few left the potential's cell as it was.", "Our list of phases has no other structure of this formula, so none was compared.", "The gap in r²SCAN is typically 20 to 30% too narrow, by our tests."], "structure": {"cell": {"a": 5.779, "c": 19.877}, "sites": [["Cs", "6c", 0, 0, 0.213], ["Sr", "3a", 0, 0, 0], ["C", "6c", 0, 0, 0.4048], ["O", "18h", 0.129, 0.871, 0.5949]], "relaxed_in": "r²SCAN", "before_relaxation": {"source": "a calculated one, made by putting other elements into a structure from the Materials Project or the Crystallography Open Database and relaxing it with the learned potential PET-OMat", "space_group": "R-3m", "cell": {"a": 5.782, "c": 21.284}, "sites": [["Cs", "6c", 0, 0, 0.2145], ["Sr", "3a", 0, 0, 0], ["C", "6c", 0, 0, 0.4026], ["O", "18h", 0.1303, 0.8697, 0.597]]}}, "values": {"formation_energy_eV_per_atom": -2.133, "energy_above_hull_meV_per_atom": 13, "cohesive_energy_eV_per_atom": 5.35, "band_gap_eV": 5.02, "gap_is_direct": true, "least_direct_gap_eV": 5.02, "density_g_per_cm3": 4.1, "volume_Å3_per_atom": 17.42, "magnetic_order": "none", "dimensions_of_bonding": 3, "is_polar": false, "nearest_neighbours_Å": {"C–O": 1.29, "Sr–O": 2.49, "Cs–O": 3.07}, "neighbours": {"Cs": "9 O (6 at 3.07 and 3 at 3.47 Å), 4 C (3 at 3.47 and 1 at 3.81 Å) and 3 Cs at 3.81 Å [3 more O at 4.03 Å]", "Sr": "6 O at 2.49 Å [SrO₆ octahedron]", "C": "3 O at 1.29 Å and 4 Cs (3 at 3.47 and 1 at 3.81 Å)", "O": "1 C at 1.29 Å, 1 Sr at 2.49 Å and 3 Cs (2 at 3.07 and 1 at 3.47 Å)"}, "lowest_mixture_of_other_formulas": [{"formula": "Cs2CO3", "space_group": "P2_1/c", "share_of_atoms": 0.545, "formation_energy_eV_per_atom": -1.882, "structure_is_from": "the Materials Project"}, {"formula": "SrCO3", "space_group": "Pnma", "share_of_atoms": 0.455, "formation_energy_eV_per_atom": -2.464, "structure_is_from": "the Materials Project"}], "energy_above_that_mixture_meV_per_atom": 13}, "notes_on_the_results": {"notes": ["Through its 6 O, Sr shares corners with 6 C. Through its 3 O, C shares corners with 3 Sr. That count leaves out Cs.", "The strongest bonds, judged by their lengths, form a three-dimensional network, which would be layers without the Cs–O bonds of 3.47 Å or more.", "The formation energy is relative to bcc Cs, fcc Sr (ferromagnetic in r²SCAN, unlike the real metal; the moments lower that metal by about 8 meV per Sr atom), graphite and O₂ molecules.", "No moments survive from a start with parallel spins.", "The band gap is direct, at Γ."]}, "run_times": {"relaxation_and_ground_state": ["The learned potential PET-MAD, first guess at the structure, which DFT may not use (11 atoms): 17 s on 4 vCPUs (AMD EPYC).", "r²SCAN single point, 2 runs (11 atoms): 6 s (4×4×4 k-mesh, spin-polarised) and 14 s (245 k-points) on 4 vCPUs (Intel Xeon).", "r²SCAN relaxation (11 atoms, 4×4×4 k-mesh, 6 steps): 5 s on 16 vCPUs (AMD EPYC).", "r²SCAN single point with band energies, 2 runs (11 atoms, 4×4×4 k-mesh): 8 s (bands at 10 k-points) and 13 s (bands at 48 k-points) on 4 vCPUs (Intel Xeon).", "Together these used 5.2 vCPU-minutes."]}}